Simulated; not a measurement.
{"formula": "AgZn2InTe4", "space_group": "I-42m", "property": "point defect", "of": {"defect": "Mn on Zn's site"}, "method": {"name": "r²SCAN+rVV10 supercell at one k-point, searched from several starting structures in PBEsol, corrected for its size, and set against HSE06's band edges", "program": "VASP 6.6.1, with our DFT code for the band edges and the permittivity, and pydefect 0.10.1 for the correction", "known_error": "Twenty-nine levels of Ti to Cu, nearly all in tetrahedral semiconductors, were 0.2 eV from measured ones on average, but both in gaps of over 3.5 eV were 0.8 too high; formation energies were 0.5 eV off for Schottky and Frenkel pairs, nearly all in halides, and a like calculation of neutral oxygen vacancies was 0.8 eV off."}, "notes": ["Charges from +3 to −1 were calculated, in a supercell of 48 atoms whose images lie 11.7 Å apart. There, at one mean-value k-point, away from Γ, VASP relaxed 26 defect structures with PBEsol, and then, with r²SCAN+rVV10, the best at each charge that the defect held. A relaxation stops, often at its first step in the second functional, once it is predicted to gain under 4 meV more in the first or 8 meV in the second, and that gain is counted. One that runs out of steps may have up to 50 meV left. The size correction (after Kumagai and Oba) uses a static permittivity of 11.1 to 11.4 by axis.", "Where Mn has a partly filled d or f shell, its levels are less sure, since r²SCAN misplaces such a shell.", "The remaining notes are on the crystal's structure and ground state.", "r²SCAN+rVV10 puts Cu's and Ag's filled d levels too high, so such a compound's gap is typically 0.6 to 1.1 eV too narrow, and can close.", "With spin–orbit coupling a gap in r²SCAN+rVV10 is usually too narrow, so it needn't be nearer the real one than the gap without."], "caution": "Some of these results are doubtful; see the notes after them.", "values": {"host_band_gap_eV": 1.53, "stable_charges": [0], "transition_levels": [], "formation_energy_with_fermi_level_at_valence_band_top_eV": {"+1": 0.37, "0": 0.05, "-1": 2.07}, "formation_energy_with_fermi_level_in_mid_gap_eV": 0.05, "growth_for_these_energies": {"favours_the_defect": "most", "chemical_potentials_from_elements_at_0_K_eV": {"Mn": -0.77, "Zn": -0.71}, "in_equilibrium_with": ["the phases into which the crystal would decompose, in its place", "solid ZnTe from the Materials Project", "solid MnTe from our own calculations"]}, "unpaired_electrons": {"0": 5}}, "structure": {"cell": {"a": 6.259, "c": 12.526}, "sites": [["Ag", "2a", 0, 0, 0], ["Zn", "4d", 0, 0.5, 0.25], ["In", "2b", 0, 0, 0.5], ["Te", "8i", 0.2472, 0.2472, 0.1335]], "relaxed_in": "r²SCAN+rVV10", "starting_structure": "a calculated one from the Materials Project"}, "ground_state": {"method": "r²SCAN+rVV10", "program": "our DFT code", "energy_above_hull_meV_per_atom": 10, "magnetic_order": "none"}, "notes_on_the_results": {"notes": ["Aligned by the mean electrostatic potential, HSE06's valence-band top lies 0.26 eV below r²SCAN+rVV10's, and its conduction-band bottom 0.20 eV above r²SCAN+rVV10's, whose gap is 1.07 eV with the supercell's settings. These values leave out spin–orbit coupling, which narrows the ground state's gap by 0.24 eV. Unless it is said below, a deep level stays put while those edges move, so its depth changes by that edge's shift.", "The defect is neutral at every Fermi level, with no level in the gap. No positive state was found to be stable in the gap (though the crossing (+1/0) lies only 0.32 eV inside the valence band). No negative state was found to be stable in the gap (though the crossing (0/−1) lies only 0.49 eV inside the conduction band).", "At a charge of 0, with five unpaired electrons and 97% of the atoms' spin on one Mn, it has 4 Te at 2.72 Å, where Zn had 4 Te at 2.65 Å.", "These energies put the crystal 10 meV per atom above its competing phases of other formulas, which is within the functional's error, so it is taken as level with them, which narrows the chemical potentials' range or fixes them.", "With the Fermi level at the valence-band top, the formation energy is 3.73 eV at a charge of +3. By these runs that charge is never stable, and in a larger cell the defect may not keep it.", "Elemental Mn is taken as antiferromagnetic, body-centred cubic δ-Mn. That came out below α-Mn, the real form at room temperature, in the collinear magnetic orders that we calculated.", "At a charge of +1, where it isn't stable, the last carriers may be the band's own, which only so small a cell holds near the defect. Only the nearest neighbours are listed, so longer bonds may be left out."]}, "run_times": {"this_property": ["Our DFT code, r²SCAN single point, 2 runs (8 atoms): 7 s (36 k-points) and 28 s (147 k-points) on 4 vCPUs.", "Our DFT code, r²SCAN single point with band energies, 2 runs (8 atoms, 36 k-points): 11 s (bands at 10 k-points) and 14 s (bands at 39 k-points) on 4 vCPUs (Intel Xeon 6975P-C).", "Our DFT code, HSE06 single point with band energies (8 atoms, 75 k-points, bands at 3 k-points): 88 s on 16 vCPUs (AMD EPYC).", "Our DFT code, r²SCAN single point with band energies (8 atoms, 75 k-points, bands at 4 k-points): 11 s on 4 vCPUs (AMD EPYC).", "Our DFT code, r²SCAN DFPT Γ-point phonons, permittivity and Born charges with their ground state (8 atoms, 5×5×5 k-mesh, 7×7×7 k-mesh for the density and further k-points of its own for the field's response): 1.7 min on 16 vCPUs (AMD EPYC).", "pydefect, finite-size charge corrections, 27 runs: 2 to 4 s each on 4 vCPUs (AMD EPYC), summing to 64 s.", "Its runs, timed or not, include those on the perfect crystal, and any on an element, but not those behind its hull of competing phases."]}}